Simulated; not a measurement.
{"formula": "Ce4Co2Sn5", "space_group": "C2/m", "property": "orbital make-up of the electronic states", "method": {"name": "r²SCAN, with Löwdin's projections of the states", "program": "our DFT code", "known_error": "In our tests on 61 crystals, our DFT code and VASP agreed within 0.05 eV on a centre and 1 point on a share nine times in ten, but another choice of orbitals often changes a share by 10 to 60% of itself, and typically moves a centre by 0.1 eV, or by 0.3 for an early metal's d and 0.7 for a metal's p."}, "notes": ["Our DFT code projects the states on free atoms' orbitals, made orthogonal by Löwdin's method, and our own script averages over energy, so counts and shares are approximate.", "A shell's centre is the mean energy of the middle 80% of its filled states, over all its element's atoms, and its marks are the means around their 10% and 90% points. Its count includes its share of the bonds, so a formally empty shell has one too.", "Energies are from the Fermi level, and states are counted down to −12 eV, or −17 for Ce 5d, Sn 5s and Sn 5p. A shell may have gaps between its marks, so its centre is a mean and needn't be a level. Weight in a distant band can pull a mark far out, and the centre too.", "Densities of states are of both spins, and are converged to about 5%, except beside narrow peaks and in dips. Those at the Fermi level are averaged over about 0.1 eV, so beside a steep edge they take in its tail.", "The rest of the states lies in shells that aren't named, such as most elements' outer s, or in no orbital, as between the atoms. Most metals' empty p shells aren't projected on, so their neighbours' counts and shares take in part of that weight.", "The d shell of Ce is wide enough to take in part of the neighbours' states, so its weight in the filled states and at the Fermi level can be too high.", "These states are calculated without spin–orbit coupling, which would split Ce 4f and Sn 5p.", "The remaining notes are on the crystal's structure and ground state.", "r²SCAN leaves the 4f electron of trivalent Ce at the Fermi level, which can make an insulator a metal. A partly filled 4f shell has several states in r²SCAN, and a calculation can end in one that is up to 0.1 eV per atom above the lowest. r²SCAN puts the magnetic metals Cr, Fe and Co too low in energy beside many of their compounds, so one that has been made can seem unstable, most of all where that element is among its competing phases.", "r²SCAN can give a metal moments that are too large, or that the real one lacks, and can choose the wrong order."], "caution": "The crystal's structure or ground state is in some doubt; see the notes after the results.", "values": {"filled_shells": {"Ce 5d": {"electrons_per_atom": 2.2, "centre_eV": -2.08, "lower_mark_eV": -6.5, "upper_mark_eV": -0.4}, "Ce 4f": {"electrons_per_atom": 1.1, "centre_eV": -0.41, "lower_mark_eV": -1.3, "upper_mark_eV": -0.2}, "Co 3d": {"electrons_per_atom": 7.8, "centre_eV": -1.86, "lower_mark_eV": -3.2, "upper_mark_eV": -0.6}, "Sn 5s": {"electrons_per_atom": 1.4, "centre_eV": -7.43, "lower_mark_eV": -9.0, "upper_mark_eV": -4.2}, "Sn 5p": {"electrons_per_atom": 2.8, "centre_eV": -2.35, "lower_mark_eV": -5.2, "upper_mark_eV": -0.8}}, "states_at_the_fermi_level_per_eV_per_atom": 0.55, "mean_states_per_eV_per_atom_in_ranges_from_the_fermi_level": {"−1.5 to 0 eV": 1.16, "−0.3 to 0 eV": 0.92, "0 to 0.3 eV": 0.57, "0 to 1.5 eV": 2.31}, "shares_at_the_fermi_level_percent": {"Ce 5d": 32, "Co 3d": 24, "Ce 4f": 21, "Sn 5p": 17, "Sn 5s": 1, "the rest": 4}, "states_at_the_fermi_level_per_eV_per_atom_of_its_element": {"Ce 5d": 0.48, "Ce 4f": 0.32, "Co 3d": 0.73, "Sn 5s": 0.016, "Sn 5p": 0.21}}, "structure": {"cell": {"a": 14.241, "b": 4.553, "c": 11.079, "beta": 128.37}, "sites": [["Ce", "4i", 0.0666, 0, 0.7221], ["Ce", "4i", 0.3319, 0, 0.7178], ["Co", "4i", 0.231, 0, 0.1474], ["Sn", "2a", 0, 0, 0], ["Sn", "4i", 0.3482, 0, 0.0225], ["Sn", "4i", 0.3754, 0, 0.4499]], "relaxed_in": "r²SCAN", "starting_structure": "a calculated one from the Materials Project"}, "ground_state": {"method": "r²SCAN", "program": "our DFT code", "energy_above_hull_meV_per_atom": 41, "magnetic_order": "antiferromagnetic", "kind_of_order_is_decided_in_this_method": false}, "notes_on_the_results": {"notes": ["Within 1.5 eV of the Fermi level the density of states, per eV and atom and averaged over about 0.1 eV, is highest (7.18) at the upper end of that range. Within 1.5 eV of the Fermi level it is lowest (0.55) at the Fermi level.", "The remaining notes are on the crystal's structure and ground state.", "The magnetic order is undecided, since the lowest states are too close to rank with confidence.", "In its magnetic order, a distortion strains the crystal by up to 0.3% and shifts atoms by up to 0.01 Å, which is averaged out in the structure that is given."]}, "run_times": {"this_property": ["Our DFT code, r²SCAN single point with density of states, with its SCF unconverged (22 atoms, 100 k-points, 576-point k-mesh for the density of states, spin-polarised): 7.1 min on 16 vCPUs (AMD EPYC).", "Our DFT code, r²SCAN single point with density of states (22 atoms, 100 k-points, 576-point k-mesh for the density of states, spin-polarised): 56 min on 32 vCPUs (AMD EPYC).", "Together these used 32 vCPU-hours."]}}